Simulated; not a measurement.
{"fragment": "Rh(hfac)(CO)2", "formula": "RhC7HO4F6", "covered_by": "NH*, 9 in the cell, or 5.7 a nm²", "abbreviations": {"hfac": "hexafluoroacetylacetonate, C5HO2F6"}, "face": "Rh(111)", "about": "Part of a network of reactions for the thermal atomic layer deposition of Rh on itself. The slab was cut from the crystal at rev-vdW-DF2's lattice (a = 3.811 Å), and is 6.6 Å thick, with its lowest 50% of atoms held. In rev-vdW-DF2's tests of this slab with Cl, CO and an adatom, a finer k-mesh than the energies' moved an energy of adsorption by up to 0.01 eV (0.6%), a wider cell (where the site was the same) by 0.04 eV (2.1%), and more held layers by 0.06 eV (3.0%), where the percentages are of those energies' mean size. The clean slab has no moment in rev-vdW-DF2, but r²SCAN+rVV10 has a magnetic state that is 3 meV an atom lower, which isn't used.", "method": "Plane-wave PAW DFT in our DFT code. rev-vdW-DF2 made the structures and vibrations, from starts that learned potentials proposed, and r²SCAN+rVV10, optB88-vdW and RPBE are single points on those structures. optB88-vdW is close kin to rev-vdW-DF2, so their agreement shows little. RPBE has no dispersion, so it binds large fragments too weakly, to the slab and to each other. A star marks what is adsorbed. Energies are electronic, with no zero-point energy unless they say so. PET-MAD ran with D3 dispersion. The slab is Rh100, with its lowest 50 atoms held, in a cell of 1.57 nm² by 25 Å, with a dipole correction. Its k-mesh is 2×2 shifted for structures and 3×3 for energies, which are extrapolated from a Gaussian smearing of 0.2 eV. Each energy had a search for lower electronic states. rev-vdW-DF2's also tested for a magnet, and the other methods have spin only where it found one. In a bond or a structure the slab's atoms are marked (s) and the layer's (l), and z is from the slab's highest atom under the layer alone. Atoms count as bonded within 1.22 times the sum of their covalent radii plus 0.1 Å, and hollows of different stacking aren't told apart. Wavenumbers are with the slab held still, so by the reduced mass the stretch of a bond to one of its atoms is too low, by up to about half where that atom is much the lighter. The layer is held still too, so the stretch of a heavy atom's bond to one of its light atoms can be several times too low. The layer's copies are spectators, and whatever the equation names is added to them. Every structure has that same count, which stay whole on the slab but are arranged anew, and its energy is taken against the layer alone, as its own search arranged it, which needn't be the lowest way. What is added can squeeze the spectators into the rest of a small cell, which can cost more than on a wide face at this coverage. Only a metal atom that is added, bare or in a complex, may bond to spectators, and not if one of its ligands is their like. Any other bond to one counts as another species, and so as another step. Whether such a layer would form, or last at a process's temperature, isn't tested here.", "the_layer_alone_in_rev-vdW-DF2": {"copies_by_their_bonds": {"N to 3 Rh": 9}}, "known_errors": ["Against 9 binding energies of H, O and small molecules on Ru, Rh and Ir, derived from measurements, the mean absolute error was 0.33 eV (29% of the mean size) in rev-vdW-DF2, 0.49 (43%) in r²SCAN+rVV10, 0.33 (29%) in optB88-vdW and 0.29 (25%) in RPBE. In rev-vdW-DF2, all of them were too strong. RPBE's error is mostly that of NH₃ and two alkanes, which it binds too weakly or not at all. In rev-vdW-DF2, 7 differences between them of over 0.2 eV (0.61 on average) were 25% off, and 100% had the right sign. So rev-vdW-DF2 missed our pass mark (0.2 eV and 25%, with differences under 50% off and 85% right in sign). Trends between faces are barely tested. No measured case had a halogen, a precursor or a large ligand, or was on Mo or a compound.", "In all 26 whole reactions that were checked against tabulated enthalpies (of metal halides, carbonyls and RuO₄), all four methods put the way from the gaseous precursor to the film too far uphill, by a mean 1.6 to 1.9 eV a molecule (47% to 57% of the mean size). Their spread doesn't show this error, and how it's shared among the steps is unknown.", "That check is of clean faces. Among spectators only two values were checked, water's binding among O on Ru and CO's barrier to burning among O on Rh (with 0.44 of a layer, against the measured 0.5), and the mean absolute error was 0.18 eV (20% of the mean size) in rev-vdW-DF2, 0.33 (37%) in r²SCAN+rVV10, 0.18 (21%) in optB88-vdW and 0.27 (30%) in RPBE. These are too few for a pass.", "A lower arrangement may exist. A fragment that is no step's reactant has seldom had such a start.", "Of 161 random states and tops on covered faces, a search twice as long from another seed found one lower by over 0.1 eV for 29 (18%), by 1.12 eV at most, and only a higher one for 25. It found one for 1 of the 2 that had none.", "In 14 random cases with no spin in the narrower cells, VASP's r²SCAN+rVV10 gave the saddles' heights over their two ends within 0.008 eV of this program's on average (1.0% of their mean size), and 0.04 eV at worst."], "search": "The learned potential PET-MAD relaxed 56 starts, and then 64 changes to the lowest. The starts brought the free molecule down onto the layer or into a hole in it, or took its poses from the clean face, so a lower form may lie behind a barrier. Another learned potential relaxed the lowest again. DFT relaxed 5 of the proposed structures.", "reaction": "Rh(hfac)(CO)2(g) → Rh(hfac)(CO)2*", "its_energy_eV": {"covered": {"rev-vdW-DF2": -2.76, "r²SCAN+rVV10": -3.36, "optB88-vdW": -2.93, "signs": "agree"}, "clean": {"rev-vdW-DF2": -3.38, "r²SCAN+rVV10": -4.25, "optB88-vdW": -3.41, "RPBE": -0.41}}, "rise_from_the_clean_face_eV": {"rev-vdW-DF2": 0.63, "r²SCAN+rVV10": 0.9, "optB88-vdW": 0.48, "signs": "differ, but only by RPBE's"}, "entrance": "PET-MAD pressed the molecule through the layer onto the slab and lifted it off in several ways, and DFT relaxed only the highest point of the lowest one or two, with the height of its centre held and springs that keep its bonds from stretching far, which can raise it. A point whose layer then moved by over 0.8 Å is passed over, so the easiest way in may be lower. It lay 3.9 Å from the slab, and at -0.45 eV against the free molecule in rev-vdW-DF2. So no clear barrier over the gas was seen, but the potential may hide one further in.", "in_rev-vdW-DF2": {"bonded": "Rh to 3 Rh; C to 1 Rh (×2)", "bonded_on_the_clean_face": "Rh to 3 Rh; C to 1 Rh (×5); O to 1 Rh", "bonds_to_the_slab_Å": {"Rh1–Rh(s)": [2.65, 2.75, 2.76], "C2–Rh(s)": [1.93], "C4–Rh(s)": [1.94]}, "own_bonds_Å": {"Rh1–C2": 2.01, "C2–O3": 1.19, "Rh1–C4": 2.01, "C4–O5": 1.19, "Rh1–O6": 2.11, "O6–C7": 1.26, "C7–C8": 1.4, "C8–C10": 1.4, "Rh1–O11": 2.12, "C10–O11": 1.26, "C10–C12": 1.55, "C12–F13": 1.35, "C12–F14": 1.36, "C12–F15": 1.36, "C7–C16": 1.55, "C16–F17": 1.36, "C16–F18": 1.35, "C16–F19": 1.34}, "bader_charge_e": -0.71, "bader_charges_e": {"Rh1": 0.61, "C2": 0.82, "O3": -1.11, "C4": 0.82, "O5": -1.11, "O6": -1.07, "C7": 0.84, "C8": -0.05, "C10": 0.84, "O11": -1.08, "C12": 1.74, "F13": -0.64, "F14": -0.63, "F15": -0.62, "C16": 1.74, "F17": -0.63, "F18": -0.62, "F19": -0.63}, "work_function_eV": {"the_layer_alone": 3.68, "with_it": 4.52}, "wavenumbers_cm-1": "24 25 28 35 37 55 65 77 92 95 105 122 128 160 171 198 222 233 240 245 253 306 338 389 399 404 434 466 470 471 485 487 506 536 559 569 653 681 713 737 784 787 922 1060 1067 1069 1113 1130 1135 1201 1262 1469 1509 1561 1757 1777 3108", "to_the_nearest_spectators_Å": ["C8–H(l) 2.34", "O11–H(l) 2.54", "F17–H(l) 2.62"], "structure_Å": "Rh1 0.00 0.00 2.14; C2 1.89 -0.66 1.96; O3 2.62 -0.91 2.86; C4 0.56 1.92 1.93; O5 0.80 2.68 2.81; O6 -0.37 -1.88 3.03; C7 -1.43 -2.17 3.66; C8 -2.53 -1.36 3.96; H9 -3.34 -1.80 4.54; C10 -2.62 0.00 3.64; O11 -1.79 0.72 3.01; C12 -3.88 0.73 4.15; F13 -3.98 1.98 3.65; F14 -5.01 0.06 3.81; F15 -3.86 0.83 5.50; C16 -1.47 -3.62 4.21; F17 -2.65 -4.22 3.90; F18 -1.36 -3.63 5.56; F19 -0.48 -4.38 3.71; Rh(s) 1.69 -0.63 0.04; Rh(s) 0.40 1.69 0.01; Rh(s) -0.99 -0.64 -0.24; H(l) -3.68 -2.17 2.09; H(l) -2.21 3.07 2.14; H(l) -2.25 -6.16 2.18"}, "run_times": ["a search for a fragment's layers with the learned potential PET-MAD (162 atoms): 2,649 s on 16 vCPUs (AMD EPYC).", "anneals by molecular dynamics, and relaxations with a learned potential, and not DFT (118 atoms): 111 s on one shared H100.", "relaxations with a learned potential, and not DFT, 2 runs (118 to 137 atoms): 1 to 3 s each on one shared H100.", "rev-vdW-DF2 relaxation of a slab in our DFT code, 9 runs (118 to 137 atoms): 83 to 795 s each on 16 vCPUs (AMD EPYC, Intel Xeon).", "rev-vdW-DF2 single point on a slab in our DFT code, with a search for lower electronic states, 6 runs (118 to 137 atoms): 56 to 1,979 s each on 16 vCPUs (AMD EPYC, Intel Xeon).", "a search for a fragment's poses with the learned potential PET-MAD (119 atoms): 3,265 s on 16 vCPUs (Intel Xeon).", "a search for a fragment's poses among spectators with the learned potential PET-MAD (137 atoms): 2,695 s on 16 vCPUs (Intel Xeon).", "r²SCAN+rVV10 single point on a slab in our DFT code, with a search for lower electronic states, 4 runs (118 to 137 atoms): 341 to 1,397 s each on 16 vCPUs (AMD EPYC, Intel Xeon).", "optB88-vdW single point on a slab in our DFT code, with a search for lower electronic states, 4 runs (118 to 137 atoms): 117 to 312 s each on 16 vCPUs (AMD EPYC, Intel Xeon).", "RPBE single point on a slab in our DFT code, with a search for lower electronic states, 4 runs (118 to 137 atoms): 104 to 292 s each on 16 vCPUs (AMD EPYC, Intel Xeon).", "rev-vdW-DF2 force constants of an adsorbate by finite differences in our DFT code, 4 runs (137 atoms): 1,610 to 2,285 s each on 16 vCPUs (AMD EPYC, Intel Xeon).", "rev-vdW-DF2 relaxation with a molecule's height held in our DFT code, with the learned potential PET-MAD choosing the steps, 2 runs (137 atoms): 466 to 2,639 s each on 16 vCPUs (AMD EPYC, Intel Xeon).", "a run of our DFT code that needed more memory (137 atoms): 981 s on 16 vCPUs (Intel Xeon).", "rev-vdW-DF2 single point on a slab in our DFT code, with a search for lower electronic states (137 atoms): 604 s on 32 vCPUs (AMD EPYC)."]}